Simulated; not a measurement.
{"formula": "NaTlBr3", "space_group": "C2/c", "property": "electric field gradients and quadrupole couplings", "method": {"name": "r²SCAN+rVV10", "program": "dft", "known_error": "In our tests on 74 crystals, 83 quadrupole couplings of various elements lay typically 10% from the measured ones, and within 25% four times in five, though small ones can be far off."}, "notes": ["The gradients are for atoms at rest. Vzz is the tensor's principal value of largest size. A coupling is the size of eQVzz/h, for the isotope's tabulated quadrupole moment Q (Stone, IAEA, INDC(NDS)-0833, 2021). A site's number counts its element's sites in the structure's order.", "Spin–orbit coupling is left out, which can move the gradients at and beside Tl. In our tests it moved some heavy elements' by next to nothing, and Bi's in Bi₂Se₃ by over half.", "We haven't compared a gradient at Tl1 and Tl2 with measurement, so the known error doesn't cover it.", "The remaining notes are on the crystal's structure and ground state.", "The gap of a halide in r²SCAN+rVV10 is typically 25 to 35% too narrow, by our tests."], "structure": {"cell": {"a": 14.048, "b": 8.057, "c": 12.368, "beta": 115.69}, "sites": [["Na", "8f", 0.1386, 0.0834, 0.6357], ["Tl", "4c", 0.25, 0.25, 0], ["Tl", "4e", 0, 0.3171, 0.25], ["Br", "8f", 0.0595, 0.252, 0.0281], ["Br", "8f", 0.1604, 0.3888, 0.7776], ["Br", "8f", 0.186, 0.0592, 0.4001]], "relaxed_in": "r²SCAN+rVV10", "starting_structure": "a calculated one from the Alexandria database"}, "values": {"sites": {"Na": {"Vzz_1e21_V_per_m2": 0.72, "asymmetry": 0.53, "isotope": "23Na", "quadrupole_coupling_size_MHz": 1.82, "highest_NQR_line_MHz": 0.952}, "Tl1": {"Vzz_1e21_V_per_m2": 11.4, "asymmetry": 0.47}, "Tl2": {"Vzz_1e21_V_per_m2": 5.93, "asymmetry": 0.5}, "Br1": {"Vzz_1e21_V_per_m2": 23.7, "asymmetry": 0.06, "Vzz_axis": "towards a neighbouring Tl", "isotope": "79Br", "quadrupole_coupling_size_MHz": 177, "highest_NQR_line_MHz": 88.6}, "Br2": {"Vzz_1e21_V_per_m2": 26.9, "asymmetry": 0.29, "Vzz_axis": "towards a neighbouring Tl", "isotope": "79Br", "quadrupole_coupling_size_MHz": 201, "highest_NQR_line_MHz": 102}, "Br3": {"Vzz_1e21_V_per_m2": 30.7, "asymmetry": 0.17, "Vzz_axis": "towards a neighbouring Tl", "isotope": "79Br", "quadrupole_coupling_size_MHz": 229, "highest_NQR_line_MHz": 115}}}, "ground_state": {"method": "r²SCAN+rVV10", "program": "dft", "energy_above_hull_meV_per_atom": 53, "magnetic_order": "none"}, "notes_on_the_results": {"notes": ["By Löwdin's projections, Br1's p orbital along the axis of Vzz holds 1.66 electrons, and the two across it 1.91 each on average; Br2's p orbital along the axis of Vzz holds 1.62 electrons, and the two across it 1.89 each on average; Br3's p orbital along the axis of Vzz holds 1.60 electrons, and the two across it 1.92 each on average. These counts move charge from anions to cations, so they compare only between sites with like neighbours, and to about 0.03 electron. In our tests such counts followed large changes of a gradient, but not always those of about 10%."]}, "run_times": {"this_property": ["r²SCAN+rVV10 single point with electric field gradients (20 atoms, 72 k-points): 25 s on 16 vCPUs (Intel Xeon).", "r²SCAN+rVV10 single point (20 atoms, 72 k-points): 20 s on 16 vCPUs (Intel Xeon).", "Together these used 12 vCPU-minutes."]}}